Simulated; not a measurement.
{"formula": "Sr4PdPt2", "space_group": "Cm", "property": "Bader charges", "method": {"name": "r²SCAN, with Bader's analysis of the density", "program": "our DFT code", "known_error": "In our tests on over 100 crystals, our DFT code's and VASP's mean charges of an element differed by 0.01 e in the median, and by about 0.3 e at most, in perchlorates, where our DFT code's match a calculation with all the electrons."}, "notes": ["Sites are numbered by element in the order of the structure's list, and are given only where an element's atoms differ by 0.05 e or more.", "A Bader charge is not an oxidation state: in a salt it's usually smaller, and in an alloy it also counts how the atoms share the space.", "Our own script averages the atoms' charges, and gives any maximum of the density on a bond between two like atoms of a non-metal or metalloid to those atoms.", "Electrons between the atoms, as in an electride, count as an atom's unless the density has a maximum there.", "The values leave out spin–orbit coupling."], "structure": {"cell": {"a": 11.99, "b": 9.214, "c": 8.153, "beta": 109.36}, "sites": [["Sr", "2a", 0, 0, 0], ["Sr", "2a", 0.0088, 0, 0.5157], ["Sr", "2a", 0.4952, 0, 0.9948], ["Sr", "2a", 0.5042, 0, 0.5157], ["Sr", "4b", 0.262, 0.246, 0.1417], ["Sr", "4b", 0.279, 0.2478, 0.6437], ["Pd", "2a", 0.7142, 0, 0.8676], ["Pd", "2a", 0.72, 0, 0.3618], ["Pt", "2a", 0.2168, 0, 0.8665], ["Pt", "2a", 0.2215, 0, 0.3664], ["Pt", "4b", 0.06, 0.2502, 0.7872]], "relaxed_in": "r²SCAN", "starting_structure": "a calculated one from the Alexandria database"}, "values": {"mean_charges_e": {"Sr": 1.24, "Pd": -1.52, "Pt": -1.72}, "charges_of_unlike_sites_e": {"Sr1": 1.23, "Sr2": 1.25, "Sr3": 1.24, "Sr4": 1.24, "Sr5": 1.17, "Sr6": 1.31, "Pd1": -1.24, "Pd2": -1.8, "Pt1": -1.5, "Pt2": -1.94, "Pt3": -1.72}, "mean_basin_volumes_Å3": {"Sr": 23.4, "Pd": 40.1, "Pt": 39.4}}, "ground_state": {"method": "r²SCAN", "program": "our DFT code", "energy_above_hull_meV_per_atom": 44, "magnetic_order": "none"}, "run_times": {"this_property": ["Our DFT code, r²SCAN single point with Bader charges (14 atoms, 243 k-points): 37 s on 16 vCPUs (AMD EPYC)."]}}